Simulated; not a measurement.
{"formula": "MoCrNiRu", "space_group": "Pmmm", "property": "electric field gradients and quadrupole couplings", "method": {"name": "r²SCAN", "program": "our DFT code", "known_error": "In our tests on 74 crystals, none a known magnet or with a U, 83 quadrupole couplings lay typically 10% from the measured ones, but small ones can be far off, and in four salts with nearly degenerate d orbitals Fe's Mössbauer splittings were mostly 1.6 to 3 times too large."}, "notes": ["The gradients are for atoms at rest. Vzz is the tensor's principal value of largest size. A coupling is the size of eQVzz/h, for the isotope's tabulated quadrupole moment Q (Stone, IAEA, INDC(NDS)-0833, 2021).", "The gradient at Ni is less sure than the known error says. In our repeats of gradients over 0.3 × 10²¹ V/m² that passed our other checks, our DFT code's and VASP's sizes differed by over a quarter at 17 of 48 sites of Ni and 12 of 44 of Ir, against 4% of all others.", "The gradients are those of the magnetic state, whose order, uneven filling of the orbitals or slight distortion can give a site a gradient or an asymmetry that the structure's symmetry forbids. Where it makes a site's atoms differ, the largest is given. An NQR line leaves out the hyperfine field of that order, which would split it.", "The remaining notes are on the crystal's structure and ground state.", "r²SCAN puts the magnetic metals Cr, Fe and Co too low in energy beside many of their compounds, so one that has been made can seem unstable, most of all where that element is among its competing phases.", "r²SCAN can give a metal moments that are too large, or that the real one lacks, and can choose the wrong order."], "caution": "Some of these results are doubtful; see the notes after them.", "structure": {"cell": {"a": 3.784, "b": 3.668, "c": 3.723}, "sites": [["Mo", "1a", 0, 0, 0], ["Cr", "1f", 0.5, 0.5, 0], ["Ni", "1d", 0.5, 0, 0.5], ["Ru", "1g", 0, 0.5, 0.5]], "relaxed_in": "r²SCAN", "starting_structure": "a calculated one from the Alexandria database"}, "values": {"sites": {"Mo": {"Vzz_1e21_V_per_m2": -1.07, "asymmetry": 0.82, "isotope": "95Mo", "quadrupole_coupling_size_MHz": 0.57, "highest_NQR_line_MHz": 0.155}, "Cr": {"Vzz_1e21_V_per_m2": 1.15, "asymmetry": 0.55, "Vzz_axis": "along b", "isotope": "53Cr", "quadrupole_coupling_size_MHz": 4.15, "highest_NQR_line_MHz": 2.18}, "Ni": {"Vzz_1e21_V_per_m2": 0.61, "asymmetry": 0.98, "isotope": "61Ni", "quadrupole_coupling_size_MHz": 2.38, "highest_NQR_line_MHz": 1.37}, "Ru": {"Vzz_1e21_V_per_m2": -2.57, "asymmetry": 0.16, "isotope": "101Ru", "quadrupole_coupling_size_MHz": 28.6, "highest_NQR_line_MHz": 8.54}}}, "ground_state": {"method": "r²SCAN", "program": "our DFT code", "energy_above_hull_meV_per_atom": 109, "magnetic_order": "antiferromagnetic"}, "notes_on_the_results": {"notes": ["By Löwdin's projections, Cr's d orbitals hold 5.10 electrons, and dxy + dx²−y² − (dxz + dyz)/2 − dz² is −0.02, with z along the axis of Vzz. These counts move charge from anions to cations, so they compare only between sites with like neighbours, and to about 0.03 electron. A positive imbalance makes Vzz more positive, but uneven p orbitals, which aren't counted, often outweigh it.", "At Mo, Ni and Ru, a coarser mesh of k-points may change the gradient by up to a quarter, or by 0.04 × 10²¹ V/m² where it is small.", "Where the asymmetry is near 1, Vzz's sign and axis say little."]}, "run_times": {"this_property": ["Our DFT code, r²SCAN single point with electric field gradients, 2 runs (8 atoms, spin-polarised): 34 s (12×12×12 k-mesh) and 64 s (16×16×16 k-mesh) on 16 vCPUs (AMD EPYC).", "Our DFT code, r²SCAN single point (8 atoms, 2,025 k-points, spin-polarised): 44 s on 16 vCPUs (AMD EPYC).", "Together these used 38 vCPU-minutes."]}}